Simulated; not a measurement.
{"formula": "GdRu2", "space_group": "P6_3/mmc", "property": "relaxed structure and ground state", "method": {"name": "PBE0", "program": "dft", "in_general": "The crystal is relaxed with density functional theory in a plane-wave PAW code, using PBE0, a hybrid functional with a quarter of exact exchange, with spin. DFT starts from a learned potential's guess (PET-MAD or PET-OMat) where that lies near the starting structure, and from the starting structure too where the guess goes far. A few collinear magnetic orders are tried wherever a moment survives, and the relaxation keeps the starting symmetry unless such an order lowers it. All this is at 0 K, for perfectly ordered crystals, without zero-point energy, spin–orbit coupling, a Hubbard U or long-range dispersion forces. Here r²SCAN relaxes each crystal first and searches its magnetic orders. PBE0 then relaxes it again on a coarser k-mesh, and its energy is corrected to the usual mesh by the change that r²SCAN shows between the two. In HSE06, where we tested it, that leaves an error of about 2 meV per atom in an insulator, and up to 20 in a metal. Where both functionals give a crystal no moments and a gap of over 0.15 eV, and r²SCAN shows that the coarser mesh displaces its structure, that is corrected in the same way.", "caveats": ["In a magnetic alloy or element, PBE0 has several states of the d orbitals, and one of lower symmetry may lie below this one. In our tests in HSE06 one did in four of eight such metals, by 0.04 to 0.21 eV per atom."]}, "notes": ["In a magnetic alloy or element, PBE0 has several states of the d orbitals, and one of lower symmetry may lie below this one. In our tests in HSE06 one did in four of eight such metals, by 0.04 to 0.21 eV per atom.", "PBE0 began from r²SCAN's result, and ran on a coarser k-mesh. Its energy is corrected to the usual mesh by the change that r²SCAN shows between the two, which in a metal leaves it uncertain by 5 to 20 meV per atom."], "structure": {"cell": {"a": 5.253, "c": 9.039}, "sites": [["Gd", "4f", "1/3", "2/3", 0.0639], ["Ru", "2a", 0, 0, 0], ["Ru", "6h", 0.8336, 0.6672, 0.25]], "relaxed_in": "PBE0", "starting_structure": "a calculated one from the Open Quantum Materials Database", "before_relaxation": {"space_group": "P6_3/mmc", "cell": {"a": 5.271, "c": 8.945}, "sites": [["Gd", "4f", "1/3", "2/3", 0.0667], ["Ru", "2a", 0, 0, 0], ["Ru", "6h", 0.8298, 0.6596, 0.25]]}}, "values": {"volume_Å3_per_atom": 18.0, "density_g_per_cm3": 11.05, "formation_energy_eV_per_atom": -0.275, "band_gap_eV": 0.0, "magnetic_order": "ferrimagnetic", "net_spin_moment_μB_per_formula_unit": 5.71, "largest_atomic_spin_moment_μB": 7.26}, "notes_on_the_results": {"notes": ["Relaxed GdRu₂: space group P6_3/mmc, 12 atoms in the primitive cell, 18.00 Å³ per atom, 11.05 g/cm³", "Neighbours: Gd has 12 Ru (3 at 3.09, 6 at 3.12 and 3 at 3.22 Å) and 4 Gd (3 at 3.25 and 1 at 3.36 Å). Ru1 has 6 Ru at 2.72 Å and 6 Gd at 3.09 Å [icosahedron]. Ru2 has 6 Ru (2 at 2.62, 2 at 2.63 and 2 at 2.72 Å) and 6 Gd (4 at 3.12 and 2 at 3.22 Å) [icosahedron].", "Formation energy: −0.275 eV per atom, from ferromagnetic hcp Gd (space group P6_3/mmc) and hcp Ru (space group P6_3/mmc).", "Magnetism: ferrimagnetic, with a net moment of 5.71 μB per formula unit (μ₀M = 1.233 T). Spins are parallel out to 2.72 Å, and opposed in all of the Gd–Ru1 pairs at 3.09 Å and in all of the Gd–Ru2 pairs at 3.12 Å. The moments within atomic spheres, whose radii are about 0.4 of each atom's shortest bond and so grow with it, are Gd 7.26, Ru1 −0.56, Ru2 −1.06 μB. This order is the lowest that a search in r²SCAN found from 47 collinear starts.", "r²SCAN had relaxed the crystal to 17.90 Å³ per atom.", "Band gap (PBE0): none, so it is a metal."]}, "run_times": {"this_calculation": ["r²SCAN single point, 14 runs (12 atoms, spin-polarised): from 40 s to 3.8 min (both of those: 196 k-points, light settings) on 4 vCPUs (AMD EPYC), summing to 31 min.", "r²SCAN single point, 12 runs (12 atoms, 196 k-points, spin-polarised, light settings): 31 s to 1.8 min each on 16 vCPUs (AMD EPYC), summing to 13 min.", "r²SCAN relaxation, 2 runs (12 atoms, 245 k-points, spin-polarised, 5 steps): 17 to 34 s each on 16 vCPUs (AMD EPYC).", "r²SCAN single point, 14 runs (12 atoms, spin-polarised): from 12 s (75 k-points) to 76 s (196 k-points, light settings) on 4 vCPUs (AMD EPYC), summing to 9.7 min.", "r²SCAN single point, 12 runs (12 atoms, spin-polarised): from 19 s to 51 s (both of those: 196 k-points, light settings) on 16 vCPUs, summing to 6.5 min.", "PBE0 single point, 2 runs (12 atoms, 75 k-points, spin-polarised): 3.9 to 7.0 min each on 16 vCPUs.", "PBEsol+U single point, 2 runs (12 atoms, 18 k-points, spin-polarised): 7 to 9 s each on 4 vCPUs (AMD EPYC).", "PBEsol+U search for the lowest filling of the orbitals (12 atoms, 18 k-points, spin-polarised, light settings): 26 s on 4 vCPUs (AMD EPYC).", "PBE0 relaxation (12 atoms, 75 k-points, spin-polarised, 6 steps): 14 min on 16 vCPUs (Intel Xeon).", "Together these used 15 vCPU-hours."]}}